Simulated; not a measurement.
{"formula": "Ta2Nb3Mo2", "space_group": "C2/m", "property": "electric field gradients and quadrupole couplings", "method": {"name": "r²SCAN", "program": "dft", "known_error": "In our tests on 74 crystals, 83 quadrupole couplings of various elements lay typically 10% from the measured ones, and within 25% four times in five, though small ones can be far off."}, "notes": ["The gradients are for atoms at rest. Vzz is the tensor's principal value of largest size. A coupling is the size of eQVzz/h, for the isotope's tabulated quadrupole moment Q (Stone, IAEA, INDC(NDS)-0833, 2021). A site's number counts its element's sites in the structure's order.", "Spin–orbit coupling is left out, which can move the gradients at and beside Ta. In our tests it moved some heavy elements' by next to nothing, and Bi's in Bi₂Se₃ by over half."], "caution": "Some of these results are doubtful; see the notes after them.", "values": {"sites": {"Ta": {"Vzz_1e21_V_per_m2": -0.74, "asymmetry": 0.77, "isotope": "181Ta", "quadrupole_coupling_size_MHz": 56.5, "highest_NQR_line_MHz": 11.4}, "Nb1": {"Vzz_1e21_V_per_m2": -1.45, "asymmetry": 0.56, "Vzz_axis": "towards a neighbouring Mo", "isotope": "93Nb", "quadrupole_coupling_size_MHz": 11.2, "highest_NQR_line_MHz": 1.82}, "Nb2": {"Vzz_1e21_V_per_m2": -1.68, "asymmetry": 0.45, "Vzz_axis": "along its bonds to Mo and Ta", "isotope": "93Nb", "quadrupole_coupling_size_MHz": 13.0, "highest_NQR_line_MHz": 2.13}, "Mo": {"Vzz_1e21_V_per_m2": -1.4, "asymmetry": 0.63, "isotope": "95Mo", "quadrupole_coupling_size_MHz": 0.746, "highest_NQR_line_MHz": 0.21}}}, "structure": {"cell": {"a": 9.894, "b": 4.527, "c": 5.422, "beta": 95.69}, "sites": [["Ta", "4i", 0.4227, 0, 0.7119], ["Nb", "2a", 0, 0, 0], ["Nb", "4i", 0.2845, 0, 0.1586], ["Mo", "4i", 0.1391, 0, 0.5738]], "relaxed_in": "r²SCAN", "starting_structure": "a calculated one from the Alexandria database"}, "ground_state": {"method": "r²SCAN", "program": "dft", "energy_above_hull_meV_per_atom": 27, "magnetic_order": "none"}, "notes_on_the_results": {"notes": ["By Löwdin's projections, Nb1's d orbitals hold 4.41 electrons, and dxy + dx²−y² − (dxz + dyz)/2 − dz² is +0.09, with z along the axis of Vzz; Nb2's d orbitals hold 4.32 electrons, and dxy + dx²−y² − (dxz + dyz)/2 − dz² is +0.01, with z along the axis of Vzz. These counts move charge from anions to cations, so they compare only between sites with like neighbours, and to about 0.03 electron. A positive imbalance makes Vzz more positive, but uneven p orbitals, which aren't counted, often outweigh it.", "At Ta and Mo, a coarser mesh of k-points may change the gradient by up to a quarter, or by 0.04 × 10²¹ V/m² where it is small.", "The remaining notes are on the crystal's structure and ground state.", "Another structure of this formula, one from Alexandria in space group R-3m, lies 16 meV per atom below the crystal."]}, "run_times": {"this_property": ["r²SCAN single point with electric field gradients, 2 runs (7 atoms): 12 s (1,620 k-points) and 20 s (3,240 k-points) on 16 vCPUs (AMD EPYC).", "r²SCAN single point (7 atoms, 750 k-points): 11 s on 16 vCPUs (AMD EPYC).", "Together these used 11 vCPU-minutes."]}}